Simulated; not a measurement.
{"formula": "LiZnPdF6", "space_group": "P4_2nm", "property": "relaxed structure and formation energy", "method": {"name": "r²SCAN", "program": "dft", "known_error": "On oxides and halides in our tests, it missed measured formation enthalpies by 0.07 eV per atom and volumes by 1% on average. Its competing phases and elements may have used any of our builds. Put on one zero, their energies agreed within 0.13 meV per atom in nine of ten, but about one magnetic run in fifty ended in another state."}, "notes": ["A learned potential took the relaxation's first steps, and DFT finished it. No distortion of lower symmetry was looked for, except any that an order of spins or orbitals brings, so the crystal may be unstable against one.", "The hull is built from a list of measured and predicted phases of these elements, in the same method. Most of those were relaxed by a learned potential and then loosely by DFT, which in a few left the potential's cell as it was.", "In our tests the cohesive energies of 22 transition metals missed by 0.4 eV per atom on average, and a compound carries its elements' errors in proportion.", "A label such as F1 counts that element's sites, in the structure's order.", "The formation energy is relative to bcc Li, hcp Zn, fcc Pd (ferromagnetic in r²SCAN, unlike the real metal; the moments lower that metal by about 10 meV per Pd atom) and F₂ molecules.", "Our list of phases has no other structure of this formula, so none was compared.", "r²SCAN can choose the wrong magnetic order, or give one to a crystal that really has none."], "caution": "Some of these results are doubtful; see the notes after them.", "structure": {"cell": {"a": 4.61, "c": 9.623}, "sites": [["Li", "2a", 0, 0, 0], ["Zn", "2a", 0, 0, 0.3433], ["Pd", "2a", 0, 0, 0.6722], ["F", "4c", 0.201, 0.201, 0.5039], ["F", "4c", 0.1998, 0.1998, 0.8406], ["F", "4c", 0.2027, 0.2027, 0.1735]], "relaxed_in": "r²SCAN", "before_relaxation": {"source": "a calculated one from the Alexandria database", "space_group": "P4_2nm", "cell": {"a": 4.707, "c": 9.786}, "sites": [["Li", "2a", 0, 0, 0], ["Zn", "2a", 0, 0, 0.3424], ["Pd", "2a", 0, 0, 0.6718], ["F", "4c", 0.1995, 0.1995, 0.5034], ["F", "4c", 0.1999, 0.1999, 0.8394], ["F", "4c", 0.2032, 0.2032, 0.173]]}}, "values": {"formation_energy_eV_per_atom": -2.221, "energy_above_hull_meV_per_atom": 26, "cohesive_energy_eV_per_atom": 3.6, "band_gap_eV": 0.61, "gap_is_direct": false, "least_direct_gap_eV": 0.66, "density_g_per_cm3": 4.75, "volume_Å3_per_atom": 11.36, "magnetic_order": "ferromagnetic", "kind_of_order_is_decided_in_this_method": false, "net_moment_μB_per_formula_unit": 1.0, "dimensions_of_bonding": 3, "is_polar": true, "nearest_neighbours_Å": {"Pd–F": 1.94, "Li–F": 1.95, "Zn–F": 1.96}, "neighbours": {"Li": "6 F (2 at 1.95, 2 at 2.01 and 2 at 2.13 Å) [LiF₆ octahedron, angles 77 to 101°]", "Zn": "6 F (2 at 1.96, 2 at 2.03 and 2 at 2.10 Å) [ZnF₆ octahedron, angles 78 to 101°]", "Pd": "6 F (2 at 1.94 and 4 at 2.08 Å) [PdF₆ octahedron, angles 78 to 102°]", "F1": "1 Li at 1.95 Å, 1 Zn at 2.03 Å and 1 Pd at 2.08 Å", "F2": "1 Zn at 1.96 Å, 1 Li at 2.01 Å and 1 Pd at 2.08 Å", "F3": "1 Pd at 1.94 Å, 1 Zn at 2.10 Å and 1 Li at 2.13 Å"}, "shortest_distances_of_other_pairs_Å": {"Li–Pd": 3.15, "Zn–Pd": 3.17, "Li–Zn": 3.3}, "lowest_mixture_of_other_formulas": [{"formula": "Li2PdF6", "space_group": "P4_2/mnm", "share_of_atoms": 0.5, "formation_energy_eV_per_atom": -2.296, "structure_is_from": "the Materials Project"}, {"formula": "ZnF2", "space_group": "P4_2/mnm", "share_of_atoms": 0.333, "formation_energy_eV_per_atom": -2.591, "structure_is_from": "the Materials Project"}, {"formula": "PdF2", "space_group": "Pa-3", "share_of_atoms": 0.167, "formation_energy_eV_per_atom": -1.412, "structure_is_from": "the Materials Project"}], "energy_above_that_mixture_meV_per_atom": 26}, "notes_on_the_results": {"notes": ["Through its 6 F, Li shares edges with 1 Zn and 1 Pd, and corners with 4 Zn and 4 Pd. Through its 6 F, Zn shares edges with 1 Li and 1 Pd, and corners with 4 Li and 4 Pd. Through its 6 F, Pd shares edges with 1 Li and 1 Zn, and corners with 4 Li and 4 Zn.", "The PdF₂ in the mixture lies 2 meV per atom below its usual form, which is in space group P4_2/mnm (COD 2310524).", "The magnetic order is undecided, since the lowest states are too close to rank with confidence.", "The band gap is indirect, from X to A. Both edges of the gap belong to the majority spin. The least direct gap within one spin lies at A.", "Without a U, the gap in r²SCAN of a compound with moments on an open d shell can be several times too narrow."]}, "run_times": {"relaxation_and_ground_state": ["The learned potential PET-MAD, first guess at the structure, which DFT may not use (18 atoms): 12 s on 4 vCPUs (Intel Xeon).", "r²SCAN single point, 8 runs: from 13 s (18 atoms, 64 k-points, light settings) to 73 s (18 atoms, 192 k-points, spin-polarised) on 4 vCPUs (Intel Xeon), summing to 5.4 min.", "r²SCAN single point, 6 runs (spin-polarised): from 12 s (36 atoms, 32 k-points, light settings) to 75 s (36 atoms, 98 k-points) on 16 vCPUs (Intel Xeon), summing to 2.8 min.", "r²SCAN relaxation (18 atoms, 100 k-points, spin-polarised, 7 steps): 32 s on 16 vCPUs (Intel Xeon).", "r²SCAN single point with band energies, 2 runs (18 atoms, 196 k-points, spin-polarised): 18 s (bands at 8 k-points) and 36 s (bands at 66 k-points) on 16 vCPUs (Intel Xeon).", "Together these used 91 vCPU-minutes."]}}